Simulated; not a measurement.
{"formula": "K2CeSe3", "space_group": "C2/m", "property": "electric field gradients and quadrupole couplings", "method": {"name": "r²SCAN+rVV10", "program": "dft", "known_error": "In our tests on 74 crystals, 83 quadrupole couplings of various elements lay typically 10% from the measured ones, and within 25% four times in five, though small ones can be far off."}, "notes": ["The gradients are for atoms at rest. Vzz is the tensor's principal value of largest size. A coupling is the size of eQVzz/h, for the isotope's tabulated quadrupole moment Q (Stone, IAEA, INDC(NDS)-0833, 2021). A site's number counts its element's sites in the structure's order.", "Spin–orbit coupling is left out, which can move the gradients at and beside Ce. In our tests it moved some heavy elements' by next to nothing, and Bi's in Bi₂Se₃ by over half.", "The remaining notes are on the crystal's structure and ground state.", "r²SCAN leaves the 4f electron of trivalent Ce at the Fermi level, which can make an insulator a metal. A partly filled 4f shell has several states in r²SCAN, and a calculation can end in one that is up to 0.1 eV per atom above the lowest.", "The gap in r²SCAN+rVV10 is typically 20 to 30% too narrow, by our tests."], "caution": "The crystal's structure or ground state is in some doubt; see the notes after the results.", "structure": {"cell": {"a": 7.567, "b": 13.09, "c": 7.915, "beta": 108.74}, "sites": [["K", "2a", 0, 0, 0], ["K", "2d", 0, 0.5, 0.5], ["K", "4g", 0, 0.345, 0], ["Ce", "4h", 0, 0.1678, 0.5], ["Se", "4i", 0.2027, 0, 0.7095], ["Se", "8j", 0.2429, 0.1848, 0.2868]], "relaxed_in": "r²SCAN+rVV10", "starting_structure": "a calculated one, made by putting other elements into a structure from the Materials Project or the Crystallography Open Database and relaxing it with the learned potential PET-OMat"}, "values": {"sites": {"K1": {"Vzz_1e21_V_per_m2": -2.4, "asymmetry": 0.27, "Vzz_axis": "at 13° to its shortest bond (to Se)", "isotope": "39K", "quadrupole_coupling_size_MHz": 3.49, "highest_NQR_line_MHz": 1.77}, "K2": {"Vzz_1e21_V_per_m2": 1.35, "asymmetry": 0.13, "Vzz_axis": "at 63° to its shortest bond (to Se)", "isotope": "39K", "quadrupole_coupling_size_MHz": 1.97, "highest_NQR_line_MHz": 0.99}, "K3": {"Vzz_1e21_V_per_m2": -1.57, "asymmetry": 0.53, "Vzz_axis": "at 41° to its shortest bond (to Se)", "isotope": "39K", "quadrupole_coupling_size_MHz": 2.29, "highest_NQR_line_MHz": 1.2}, "Ce": {"Vzz_1e21_V_per_m2": 2.05, "asymmetry": 0.37}, "Se1": {"Vzz_1e21_V_per_m2": -2.83, "asymmetry": 0.02}, "Se2": {"Vzz_1e21_V_per_m2": -2.39, "asymmetry": 0.18}}}, "ground_state": {"method": "r²SCAN+rVV10", "program": "dft", "energy_above_hull_meV_per_atom": 0, "magnetic_order": "none"}, "notes_on_the_results": {"notes": ["The remaining notes are on the crystal's structure and ground state.", "Its Ce comes out tetravalent, with no moment, which is doubtful in a compound without N, O, F or Cl: in our tests Ce was trivalent in all 30 such compounds that had a gap and a measured structure, though most of their formulas ask for that. So the real crystal, if it exists, may have moments on Ce, and then a narrower gap or none, whatever the method's usual error."]}, "run_times": {"this_property": ["r²SCAN+rVV10 single point with electric field gradients (12 atoms, 96 k-points): 26 s on 16 vCPUs (AMD EPYC)."]}}